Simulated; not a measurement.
{"material": "NiSb on diamond(001)", "family": "contacts to diamond", "design": {"semiconductor": "diamond", "face": "(001)", "contact": "NiSb", "termination": null}, "name": "NiSb on diamond(001)", "semiconductor": "diamond", "semiconductor_face": "(001)", "contact": "NiSb", "contact_structure": "NiAs type", "contact_space_group": "P6_3/mmc", "spin": "none, so any magnetic order is left out", "terminating_element": null, "segregated_element": null, "method": "Periodic cells of alternating semiconductor and contact, each with two interfaces and its own orientation of the contact, which takes the strain. The learned potential PET-MAD chose each cell's endings and arrangement. Our DFT code then relaxed all but the semiconductor's middle in r²SCAN (PAW, 480 eV). A barrier joins r²SCAN's Fermi level to the bulk's HSE06 band edges through the electrostatic potential in that middle, with spin–orbit coupling in the valence edge. It and the interface energy are means of the cell's two interfaces. The interface energy is against the bulk semiconductor and the strained contact, whose strain energy is the learned potential's, at the chemical potentials given, which are in the middle of any range that is left free, and against the pure element for any added atoms. That with no reservoir has each cell at the potentials that favour it least, of those that the two crystals allow. A relaxation has settled once its forces are under 0.12 eV/Å and the next step promises under 0.03 eV, or once they are under 0.35 eV/Å and two steps have gained under 0.03 eV.", "check_against_measurements": {"summary": "This method failed its comparison with measurements on such contacts. Against published hole barriers of 38 contacts on bare or terminated diamond, it was 0.62 eV off (root mean square), and 0.31 eV too high on average. The difference between two contacts or terminations was 0.66 eV off, which ties with the 0.67 eV of predicting none. Compounds and interface energies are unchecked. That comparison came before terminated faces were made to keep their order, and a rerun of most of those cases was no better. The calculated gap is 5.30 eV, against a measured 5.47 (as quoted by Baumann and Nemanich, Journal of Applied Physics 83, 2072, 1998). So these values are this method's, and aren't known to be a real contact's.", "properties": {}}, "notes": ["with one cell, the barrier is that of the arrangement found, and another search could give a different one", "every interface is clean and at 0 K; the search lets the outer 3 to 4 Å of each crystal mix, which for a reactive metal can take up most or all of the contact, as that may be only 11 Å thick", "the search is short and can miss the lowest arrangement, and the barriers have no image lowering or band bending", "the k-mesh is shifted to leave out the zone's centre, so states at a band's very edge aren't sampled; a negative barrier means that the Fermi level lies in the band, and its size is rough", "VASP supplied the band edges' small steps from the k-mesh to the true extrema, and the spin–orbit shift"], "electron_barrier_eV": 4.6, "hole_barrier_eV": 0.69, "hse06_band_gap_eV": 5.3, "interface_energy_J_per_m2": 3.96, "interface_energy_with_no_reservoir_J_per_m2": 4.28, "values_are": "means over the cells", "cells_without_a_result": 0, "barrier_standard_error_eV": 0.14, "barrier_standard_error_is": "from the 0.14 eV by which such a contact's cells usually scatter", "chemical_potentials_against_the_elements_eV": {"C": 0.0, "Ni": -0.25, "Sb": -0.25}, "cells": [{"contact_face": "(10-10)", "contact_strains_percent": [-1.6, -3.9], "area_angstrom2": 38.0, "formula": "C120Ni22Sb16", "electron_barrier_eV": 4.6, "hole_barrier_eV": 0.69, "interface_energy_J_per_m2": 3.96, "k_mesh": [6, 4, 1], "largest_force_eV_per_angstrom": 0.165, "relaxation_settled": true, "thickest_mixed_layer_angstrom": 0.0, "contact_atoms": 38, "contact_atoms_over_3.6_angstrom_from_the_semiconductors": 24, "structure_from_the_learned_potential": {"lattice_angstrom": [[5.035, 0.0, 0.0], [0.0, 7.553, 0.0], [-1.253, -0.003, 34.131]], "species": ["Sb", "Sb", "Sb", "Sb", "Ni", "Ni", "Ni", "Ni", "Ni", "C", "C", "C", "C", "C", "C", "C", "C", "C", "C", "C", "C", "C", "C", "C", "C", "C", "C", "C", "C", "C", "C", "C", "C", "C", "C", "C", "C", "C", "C", "C", "C", "C", "C", "C", "C", "C", "C", "C", "C", "C", "C", "C", "C", "C", "C", "C", "C", "C", "C", "C", "C", "C", "C", "C", "C", "C", "C", "C", "C", "C", "C", "C", "C", "C", "C", "C", "C", "C", "C", "C", "C", "C", "C", "C", "C", "C", "C", "C", "C", "C", "C", "C", "C", "C", "C", "C", "C", "C", "C", "C", "C", "C", "C", "C", "C", "C", "C", "C", "C", "C", "C", "C", "C", "C", "C", "C", "C", "C", "C", "C", "C", "C", "C", "C", "C", "C", "C", "C", "C", "Ni", "Ni", "Ni", "Ni", "Ni", "Sb", "Sb", "Sb", "Sb", "Ni", "Ni", "Ni", "Ni", "Sb", "Sb", "Sb", "Sb", "Ni", "Ni", "Ni", "Ni", "Sb", "Sb", "Sb", "Sb", "Ni", "Ni", "Ni", "Ni"], "cartesian_positions_angstrom": [[3.706, 0.638, -12.727], [3.707, 4.4, -12.726], [1.197, 2.517, -11.961], [1.171, 6.294, -10.837], [3.719, 6.294, -10.763], [2.53, 3.923, -10.376], [2.532, 1.114, -10.373], [5.02, 3.947, -10.296], [5.02, 1.086, -10.294], [1.308, 1.241, -8.896], [1.307, 3.794, -8.896], [3.73, 3.796, -8.89], [3.732, 1.244, -8.889], [3.323, 6.292, -8.813], [1.714, 6.307, -8.74], [1.27, 2.519, -8.053], [3.766, 2.521, -8.049], [3.731, 5.037, -8.018], [3.724, -0.002, -8.021], [1.325, 5.03, -8.002], [1.311, 0.018, -7.988], [0.001, 2.521, -7.145], [-0.006, 7.528, -7.147], [5.044, 5.065, -7.16], [2.52, 2.514, -7.119], [2.532, 4.994, -7.049], [2.524, 0.046, -7.049], [0.008, 3.788, -6.258], [-0.002, 1.258, -6.254], [-0.0, 6.291, -6.238], [2.522, 1.28, -6.198], [2.524, 6.297, -6.207], [2.523, 3.753, -6.206], [3.789, 1.268, -5.331], [1.26, 6.298, -5.338], [3.791, 3.772, -5.346], [1.257, 3.773, -5.337], [1.25, 1.27, -5.336], [3.78, 6.296, -5.332], [1.257, 5.04, -4.451], [3.779, 0.001, -4.448], [1.258, 7.558, -4.451], [3.782, 5.033, -4.45], [3.785, 2.525, -4.448], [1.247, 2.52, -4.445], [2.518, 0.0, -3.561], [2.518, 2.518, -3.561], [2.518, 5.036, -3.561], [0.0, 0.0, -3.561], [0.0, 2.518, -3.561], [0.0, 5.036, -3.561], [2.518, 1.259, -2.67], [2.518, 3.777, -2.67], [2.518, 6.294, -2.67], [0.0, 1.259, -2.67], [0.0, 3.777, -2.67], [5.036, 6.294, -2.67], [3.777, 6.294, -1.78], [3.777, 1.259, -1.78], [3.777, 3.777, -1.78], [1.259, 6.294, -1.78], [1.259, 1.259, -1.78], [1.259, 3.777, -1.78], [3.777, 7.553, -0.89], [3.777, 2.518, -0.89], [3.777, 5.036, -0.89], [1.259, 7.553, -0.89], [1.259, 2.518, -0.89], [1.259, 5.036, -0.89], [0.0, 5.036, 0.0], [0.0, 0.0, 0.0], [0.0, 2.518, 0.0], [2.518, 5.036, 0.0], [2.518, 0.0, 0.0], [2.518, 2.518, 0.0], [0.0, 6.294, 0.89], [0.0, 1.259, 0.89], [0.0, 3.777, 0.89], [2.518, 6.294, 0.89], [2.518, 1.259, 0.89], [2.518, 3.777, 0.89], [1.259, 3.777, 1.78], [1.259, 6.294, 1.78], [1.259, 1.259, 1.78], [3.777, 3.777, 1.78], [3.777, 6.294, 1.78], [3.777, 1.259, 1.78], [1.259, 5.036, 2.67], [1.259, 7.553, 2.67], [1.259, 2.518, 2.67], [3.777, 5.036, 2.67], [3.777, 7.553, 2.67], [3.777, 2.518, 2.67], [2.518, 2.518, 3.561], [2.518, 5.036, 3.561], [2.518, 0.0, 3.561], [5.036, 2.518, 3.561], [5.036, 5.036, 3.561], [5.036, 0.0, 3.561], [2.52, 6.294, 4.444], [0.012, 6.294, 4.448], [0.005, 1.263, 4.452], [0.01, 3.771, 4.451], [2.515, 3.773, 4.453], [2.518, 1.264, 4.451], [3.784, 6.294, 5.311], [3.78, 1.268, 5.322], [3.783, 3.76, 5.316], [1.266, 6.289, 5.352], [1.26, 1.246, 5.364], [1.259, 3.774, 5.369], [3.782, 0.034, 6.167], [3.782, 4.997, 6.163], [3.775, 2.516, 6.228], [1.257, 2.509, 6.258], [1.263, 5.055, 6.265], [1.255, 7.522, 6.263], [2.576, 5.029, 7.114], [2.568, 0.012, 7.111], [4.984, -0.001, 7.135], [4.986, 5.032, 7.13], [5.02, 2.514, 7.164], [2.527, 2.516, 7.172], [2.966, 6.298, 7.862], [4.579, 6.29, 7.922], [4.992, 1.241, 8.007], [4.986, 3.79, 8.003], [2.568, 1.239, 8.015], [2.564, 3.797, 8.011], [1.244, 1.083, 9.416], [1.241, 3.947, 9.412], [3.79, 1.11, 9.494], [3.784, 3.924, 9.492], [4.974, 6.299, 9.875], [2.427, 6.293, 9.952], [2.458, 2.516, 11.076], [4.97, 4.396, 11.837], [4.97, 0.634, 11.84], [1.16, 6.291, 13.111], [1.17, 2.515, 13.213], [3.724, 6.291, 13.127], [3.729, 2.515, 13.237], [2.446, 4.444, 14.32], [2.446, 0.585, 14.32], [4.966, 6.291, 15.399], [4.972, 2.516, 15.463], [1.19, 0.605, 16.622], [1.19, 4.424, 16.622], [3.708, 0.606, 16.622], [3.708, 4.425, 16.624], [2.449, 6.292, 17.844], [2.455, 2.515, 17.782], [4.965, 0.586, 18.924], [4.966, 4.444, 18.925], [1.212, 2.515, 20.008], [1.206, 6.292, 20.116], [3.689, 2.514, 20.034], [3.678, 6.292, 20.134]]}, "structure_relaxed_in_r2scan": {"lattice_angstrom": [[5.035, 0.0, 0.0], [0.0, 7.553, 0.0], [-1.261, 0.001, 34.033]], "species": ["Sb", "Sb", "Sb", "Sb", "Ni", "Ni", "Ni", "Ni", "Ni", "C", "C", "C", "C", "C", "C", "C", "C", "C", "C", "C", "C", "C", "C", "C", "C", "C", "C", "C", "C", "C", "C", "C", "C", "C", "C", "C", "C", "C", "C", "C", "C", "C", "C", "C", "C", "C", "C", "C", "C", "C", "C", "C", "C", "C", "C", "C", "C", "C", "C", "C", "C", "C", "C", "C", "C", "C", "C", "C", "C", "C", "C", "C", "C", "C", "C", "C", "C", "C", "C", "C", "C", "C", "C", "C", "C", "C", "C", "C", "C", "C", "C", "C", "C", "C", "C", "C", "C", "C", "C", "C", "C", "C", "C", "C", "C", "C", "C", "C", "C", "C", "C", "C", "C", "C", "C", "C", "C", "C", "C", "C", "C", "C", "C", "C", "C", "C", "C", "C", "C", "Ni", "Ni", "Ni", "Ni", "Ni", "Sb", "Sb", "Sb", "Sb", "Ni", "Ni", "Ni", "Ni", "Sb", "Sb", "Sb", "Sb", "Ni", "Ni", "Ni", "Ni", "Sb", "Sb", "Sb", "Sb", "Ni", "Ni", "Ni", "Ni"], "cartesian_positions_angstrom": [[3.727, 0.665, -12.689], [3.727, 4.368, -12.689], [1.203, 2.517, -11.949], [1.124, 6.293, -10.832], [3.656, 6.293, -10.804], [2.531, 3.913, -10.376], [2.531, 1.12, -10.378], [5.012, 3.947, -10.332], [5.012, 1.085, -10.333], [1.279, 1.238, -8.891], [1.279, 3.795, -8.889], [3.752, 3.79, -8.884], [3.752, 1.242, -8.886], [3.324, 6.294, -8.826], [1.687, 6.294, -8.76], [1.264, 2.516, -8.064], [3.768, 2.515, -8.056], [3.73, 5.03, -8.029], [3.732, 0.004, -8.027], [1.304, 5.028, -8.006], [1.301, 0.006, -8.006], [-0.002, 2.518, -7.148], [-0.002, 7.523, -7.154], [5.032, 5.056, -7.158], [2.518, 2.519, -7.124], [2.52, 4.999, -7.064], [2.52, 0.032, -7.066], [-0.001, 3.778, -6.255], [-0.003, 1.253, -6.26], [-0.002, 6.288, -6.245], [2.52, 1.273, -6.218], [2.518, 6.293, -6.207], [2.52, 3.761, -6.212], [3.782, 1.262, -5.343], [1.255, 6.294, -5.337], [3.783, 3.768, -5.34], [1.253, 3.768, -5.34], [1.252, 1.26, -5.347], [3.78, 6.291, -5.338], [1.255, 5.032, -4.452], [3.78, -0.001, -4.452], [1.255, 7.554, -4.451], [3.78, 5.032, -4.451], [3.784, 2.514, -4.45], [1.251, 2.512, -4.451], [2.518, 0.0, -3.561], [2.518, 2.518, -3.561], [2.518, 5.036, -3.561], [0.0, 0.0, -3.561], [0.0, 2.518, -3.561], [0.0, 5.036, -3.561], [2.518, 1.259, -2.67], [2.518, 3.777, -2.67], [2.518, 6.294, -2.67], [0.0, 1.259, -2.67], [0.0, 3.777, -2.67], [5.036, 6.294, -2.67], [3.777, 6.294, -1.78], [3.777, 1.259, -1.78], [3.777, 3.777, -1.78], [1.259, 6.294, -1.78], [1.259, 1.259, -1.78], [1.259, 3.777, -1.78], [3.777, 7.553, -0.89], [3.777, 2.518, -0.89], [3.777, 5.036, -0.89], [1.259, 7.553, -0.89], [1.259, 2.518, -0.89], [1.259, 5.036, -0.89], [0.0, 5.036, 0.0], [0.0, 0.0, 0.0], [0.0, 2.518, 0.0], [2.518, 5.036, 0.0], [2.518, 0.0, 0.0], [2.518, 2.518, 0.0], [0.0, 6.294, 0.89], [0.0, 1.259, 0.89], [0.0, 3.777, 0.89], [2.518, 6.294, 0.89], [2.518, 1.259, 0.89], [2.518, 3.777, 0.89], [1.259, 3.777, 1.78], [1.259, 6.294, 1.78], [1.259, 1.259, 1.78], [3.777, 3.777, 1.78], [3.777, 6.294, 1.78], [3.777, 1.259, 1.78], [1.259, 5.036, 2.67], [1.259, 7.553, 2.67], [1.259, 2.518, 2.67], [3.777, 5.036, 2.67], [3.777, 7.553, 2.67], [3.777, 2.518, 2.67], [2.518, 2.518, 3.561], [2.518, 5.036, 3.561], [2.518, 0.0, 3.561], [5.036, 2.518, 3.561], [5.036, 5.036, 3.561], [5.036, 0.0, 3.561], [2.515, 6.294, 4.449], [0.002, 6.294, 4.448], [0.003, 1.264, 4.451], [0.006, 3.771, 4.452], [2.513, 3.773, 4.453], [2.515, 1.263, 4.452], [3.778, 6.294, 5.319], [3.779, 1.274, 5.328], [3.779, 3.762, 5.324], [1.257, 6.296, 5.355], [1.257, 1.254, 5.364], [1.257, 3.777, 5.368], [3.778, 0.035, 6.176], [3.778, 5.0, 6.176], [3.776, 2.519, 6.236], [1.257, 2.514, 6.258], [1.255, 5.061, 6.263], [1.255, 7.53, 6.266], [2.56, 5.028, 7.116], [2.56, 0.007, 7.117], [4.989, 0.004, 7.139], [4.989, 5.031, 7.138], [5.026, 2.519, 7.167], [2.522, 2.519, 7.175], [2.945, 6.293, 7.872], [4.582, 6.294, 7.937], [5.01, 1.244, 7.995], [5.009, 3.793, 7.996], [2.536, 1.24, 8.001], [2.536, 3.796, 8.002], [1.234, 1.088, 9.444], [1.234, 3.948, 9.444], [3.788, 1.122, 9.488], [3.788, 3.914, 9.488], [4.913, 6.294, 9.915], [2.382, 6.295, 9.943], [2.46, 2.518, 11.061], [4.984, 4.37, 11.802], [4.984, 0.666, 11.801], [1.177, 6.295, 13.019], [1.178, 2.518, 13.207], [3.742, 6.295, 13.035], [3.748, 2.518, 13.212], [2.46, 4.466, 14.254], [2.46, 0.57, 14.254], [4.984, 6.294, 15.306], [4.983, 2.518, 15.466], [1.203, 0.584, 16.577], [1.204, 4.452, 16.577], [3.721, 0.584, 16.57], [3.721, 4.452, 16.57], [2.466, 6.294, 17.841], [2.465, 2.518, 17.68], [4.978, 0.569, 18.892], [4.978, 4.467, 18.892], [1.23, 2.518, 19.934], [1.223, 6.294, 20.114], [3.696, 2.518, 19.938], [3.695, 6.294, 20.129]]}}], "notes_on_the_results": {"notes": ["the search could add or remove atoms at the chemical potentials given, as if from a reservoir, and the interface energy includes what that gained; had the two crystals been their only source, with pure elements left over, the same cells would give 4.28 J/m², or less if those elements reacted in turn"]}, "run_times": ["structure search with the learned potential PET-MAD (158 atoms): 920 s on 16 vCPUs (AMD EPYC).", "r²SCAN relaxation in our DFT code (158 atoms): 837 s on 16 vCPUs (AMD EPYC).", "r²SCAN single point in our DFT code (158 atoms): 1,164 s on 16 vCPUs (Intel Xeon)."]}